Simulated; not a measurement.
{"formula": "CdGaSbTe", "space_group": "R3m", "property": "second-order optical susceptibility", "method": {"name": "r²SCAN perturbation theory to third order, for the electrons at low frequency with the ions held, on the structure from r²SCAN+rVV10", "program": "The DFT code, with our own scripts for the figures over directions", "known_error": "The error of these figures isn't known, since our tests against measurement counted no such run."}, "notes": ["The response has local fields but no excitons, and keeps r²SCAN's own gap, which is about 0.3 eV on its k-mesh, though a mesh can miss the band edges.", "If spin–orbit coupling, which this response leaves out, makes the real gap narrower than r²SCAN's is without it, the electrons' response is probably larger, and if it closes or inverts the gap these values don't hold.", "The remaining notes are on the crystal's structure and ground state.", "The ground state's two gaps alone don't show whether spin–orbit coupling has inverted the bands.", "Without spin–orbit coupling, a narrow gap in r²SCAN+rVV10 of a compound of Sb, Te, Hg or Tl can be too wide as well as too narrow.", "With spin–orbit coupling a gap in r²SCAN+rVV10 is usually too narrow, unless the bands are inverted, so it needn't be nearer the real one than the gap without."], "caution": "Some of these results are doubtful; see the notes after them.", "values": {"powder_d_pm_per_V": null, "largest_d_with_pump_and_harmonic_polarised_alike_pm_per_V": null}, "structure": {"cell": {"a": 4.419, "c": 22.231}, "sites": [["Cd", "3a", 0, 0, 0], ["Ga", "3a", 0, 0, 0.4945], ["Sb", "3a", 0, 0, 0.1249], ["Te", "3a", 0, 0, 0.6143]], "relaxed_in": "r²SCAN+rVV10", "starting_structure": "a calculated one, made by putting other elements into a structure from the Materials Project or the Crystallography Open Database and relaxing it with the learned potential PET-OMat"}, "ground_state": {"method": "r²SCAN+rVV10", "program": "dft", "energy_above_hull_meV_per_atom": 42, "magnetic_order": "none"}, "notes_on_the_results": {"notes": ["This run failed a check, so its figures are only in these notes, as calculated, and aren't given as values. In r²SCAN+rVV10 the least direct gap is only 0.33 eV, under our limit of 0.7 eV, below which a response of third order depends strongly on the gap, and may not be converged.", "d = χ⁽²⁾/2 in pm/V, with x along a and z along c: d₃₃ = +281, d₂₂ = −212, d₃₁ = −59.5, and symmetry gives the rest.", "Kurtz and Perry's root mean square over orientations, as for a powder, is 187 pm/V. With the pump and its harmonic polarised alike, d reaches 281 pm/V, along c.", "The electrons' refractive index at low frequency is 3.563 for light polarised across c and 3.332 along it. Miller's ratio, the powder's d over the cube of the mean susceptibility of 11.2, is 0.134 pm/V. The run bounds its own numerical error at 0.17 pm/V in an entry of d."]}, "run_times": {"this_property": ["r²SCAN DFPT Raman tensors and χ⁽²⁾ with their ground state (4 atoms, 5×5×5 k-mesh, 10×10×10 k-mesh for the density and further k-points of its own for the field's response): 7.8 min on 16 vCPUs (AMD EPYC)."]}}